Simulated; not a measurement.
{"formula": "La2MnO6", "space_group": "C2/c", "property": "Bader charges", "method": {"name": "r²SCAN+U (U = 1.7 eV on Mn), with Bader's analysis of the density", "program": "our DFT code", "known_error": "In our tests on over 100 crystals, our DFT code's and VASP's mean charges of an element differed by 0.01 e in the median, and by about 0.3 e at most, in perchlorates, where our DFT code's match a calculation with all the electrons."}, "notes": ["Sites are numbered by element in the order of the structure's list, and are given only where an element's atoms differ by 0.05 e or more.", "A Bader charge is not an oxidation state: in a salt it's usually smaller, and in an alloy it also counts how the atoms share the space.", "Our own script averages the atoms' charges, and gives any maximum of the density on a bond between two like atoms of a non-metal or metalloid to those atoms.", "The remaining notes are on the crystal's structure and ground state.", "In our tests on oxides, the gap in r²SCAN with a U missed measured ones by 0.5 eV on average, and was about as often too wide as too narrow.", "r²SCAN+U can choose the wrong magnetic order, or give one to a crystal that really has none."], "caution": "The crystal's structure or ground state is in some doubt; see the notes after the results.", "structure": {"cell": {"a": 14.524, "b": 4.365, "c": 8.439, "beta": 107.08}, "sites": [["La", "8f", 0.1689, 0.0073, 0.0844], ["Mn", "4e", 0, 0.4609, 0.25], ["O", "8f", 0.0012, 0.2366, 0.4067], ["O", "8f", 0.096, 0.3225, 0.7965], ["O", "8f", 0.2439, 0.4818, 0.622]], "relaxed_in": "r²SCAN+U (U = 1.7 eV on Mn)", "starting_structure": "a guess, made by putting other elements into another crystal's structure, and relaxing or resizing it with learned potentials"}, "values": {"mean_charges_e": {"La": 2.19, "Mn": 2.02, "O": -1.07}, "charges_of_unlike_sites_e": {"O1": -0.93, "O2": -0.93, "O3": -1.33}, "mean_basin_volumes_Å3": {"La": 18.5, "Mn": 7.1, "O": 14.0}}, "ground_state": {"method": "r²SCAN+U", "program": "our DFT code", "energy_above_hull_meV_per_atom": 87, "magnetic_order": "antiferromagnetic", "kind_of_order_is_decided_in_this_method": false}, "notes_on_the_results": {"notes": ["The remaining notes are on the crystal's structure and ground state.", "The magnetic order is undecided, since the lowest states are too close to rank with confidence.", "The gap depends on the order: in r²SCAN+U and on the same k-points, another state, with a net moment of 1.0 μB per formula unit, has a gap that is 0.41 eV narrower."]}, "run_times": {"this_property": ["Our DFT code, r²SCAN+U single point with Bader charges (36 atoms, 72 k-points, spin-polarised): 74 s on 16 vCPUs (AMD EPYC)."]}}